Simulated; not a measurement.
{"formula": "PdTi4Se8", "space_group": "R-3m", "property": "relaxed structure and formation energy", "method": {"name": "r²SCAN", "program": "dft", "known_error": "On compounds other than oxides and halides in our tests, it missed measured formation enthalpies by 0.06 eV per atom and volumes by 1.6% on average. Its competing phases and elements may have used any of our builds. Put on one zero, their energies agreed within 0.13 meV per atom in nine of ten, but about one magnetic run in fifty ended in another state."}, "notes": ["A learned potential took the relaxation's first steps, and DFT finished it. No distortion of lower symmetry was looked for, except any that an order of spins or orbitals brings, so the crystal may be unstable against one.", "The hull is built from a list of measured and predicted phases of these elements, in the same method. Most of those were relaxed by a learned potential and then loosely by DFT, which in a few left the potential's cell as it was.", "In our tests the cohesive energies of 22 transition metals missed by 0.4 eV per atom on average, and a compound carries its elements' errors in proportion.", "The states at the Fermi level are averaged over about 0.1 eV.", "A label such as Ti1 counts that element's sites, in the structure's order.", "Our list of phases has no other structure of this formula, so none was compared."], "values": {"formation_energy_eV_per_atom": -1.129, "energy_above_hull_meV_per_atom": 76, "cohesive_energy_eV_per_atom": 4.44, "band_gap_eV": 0.0, "states_at_fermi_level_per_eV_per_atom": 0.44, "unenhanced_sommerfeld_coefficient_mJ_per_K2_per_mol_of_atoms": 1.03, "density_g_per_cm3": 5.35, "volume_Å3_per_atom": 22.2, "magnetic_order": "none", "dimensions_of_bonding": 3, "is_polar": false, "nearest_neighbours_Å": {"Ti–Se": 2.56, "Pd–Se": 2.68}, "neighbours": {"Pd": "6 Se at 2.68 Å [PdSe₆ octahedron, angles 83 to 97°]", "Ti1": "6 Se at 2.58 Å [TiSe₆ octahedron]", "Ti2": "6 Se at 2.56 Å [TiSe₆ octahedron]", "Se1": "3 Ti at 2.56 Å", "Se2": "3 Ti (2 at 2.56 and 1 at 2.58 Å) and 1 Pd at 2.68 Å"}, "shortest_distances_of_other_pairs_Å": {"Ti–Ti": 3.58, "Pd–Ti": 3.85}, "lowest_mixture_of_other_formulas": [{"formula": "TiSe2", "space_group": "P-3m1", "share_of_atoms": 0.891, "formation_energy_eV_per_atom": -1.297, "structure_is_from": "the Materials Project"}, {"formula": "TiPd5", "space_group": "Cmmm", "share_of_atoms": 0.064, "formation_energy_eV_per_atom": -0.491, "structure_is_by_analogy": true}, {"formula": "Pd17Se15", "space_group": "Pm-3m", "share_of_atoms": 0.045, "formation_energy_eV_per_atom": -0.375, "structure_is_from": "the Materials Project"}], "energy_above_that_mixture_meV_per_atom": 76}, "structure": {"cell": {"a": 7.162, "c": 19.492}, "sites": [["Pd", "3a", 0, 0, 0], ["Ti", "3b", 0, 0, 0.5], ["Ti", "9d", 0.5, 0, 0.5], ["Se", "6c", 0, 0, 0.2445], ["Se", "18h", 0.1657, 0.8343, 0.0886]], "relaxed_in": "r²SCAN", "before_relaxation": {"source": "a calculated one from the Alexandria database", "space_group": "R-3m", "cell": {"a": 7.112, "c": 19.962}, "sites": [["Pd", "3a", 0, 0, 0], ["Ti", "3b", 0, 0, 0.5], ["Ti", "9d", 0.5, 0, 0.5], ["Se", "6c", 0, 0, 0.2443], ["Se", "18h", 0.1656, 0.8344, 0.0886]]}}, "notes_on_the_results": {"notes": ["Through its 6 Se, Pd shares edges with 6 Ti, and corners with 6 Ti. Through its 6 Se, Ti1 shares edges with 6 Ti, and corners with 6 Pd. Through its 6 Se, Ti2 shares edges with 2 Pd and 6 Ti.", "The formation energy is relative to fcc Pd (ferromagnetic in r²SCAN, unlike the real metal; the moments lower that metal by about 10 meV per Pd atom), ω-Ti (lower in r²SCAN than its usual form) and trigonal Se.", "No lower state came from starting with parallel or opposed spins. The first, coarse run had moments, which died in the relaxation."]}, "run_times": {"relaxation_and_ground_state": ["The learned potential PET-MAD, first guess at the structure, which DFT may not use (13 atoms): 15 s on 4 vCPUs (Intel Xeon).", "r²SCAN single point, 7 runs (13 atoms): from 16 s (128 k-points, light settings) to 52 s (7×7×7 k-mesh) on 4 vCPUs (Intel Xeon), summing to 3.7 min.", "r²SCAN single point, 3 runs (26 atoms, 64 k-points, spin-polarised, light settings): 18 to 63 s each on 16 vCPUs, summing to 1.8 min.", "r²SCAN relaxation, 2 runs (13 atoms, 162 k-points, spin-polarised): 37 s (4 steps) and 44 s (5 steps) on 16 vCPUs (Intel Xeon).", "r²SCAN single point with band energies (13 atoms, 196 k-points, bands at 101 k-points): 21 s on 16 vCPUs (Intel Xeon).", "Together these used 72 vCPU-minutes."]}}